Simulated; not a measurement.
{"formula": "Ag2V3SeS6", "space_group": "Amm2", "property": "relaxed structure and formation energy", "method": {"name": "r²SCAN", "program": "dft", "known_error": "On magnetic metals in our tests, it missed measured formation enthalpies by 0.08 eV per atom and volumes by 2% on average. Its competing phases and elements may have used one too. Put on one zero, their energies agreed within 0.13 meV per atom in nine of ten, but about one magnetic run in fifty ended in another state."}, "notes": ["A learned potential took the relaxation's first steps, and DFT finished it. No distortion of lower symmetry was looked for, except any that an order of spins or orbitals brings, so the crystal may be unstable against one.", "The hull is built from a list of measured and predicted phases of these elements, in the same method. Most of those were relaxed by a learned potential and then loosely by DFT, which in a few left the potential's cell as it was.", "In our tests the cohesive energies of 22 transition metals missed by 0.4 eV per atom on average, and a compound carries its elements' errors in proportion.", "A label such as V1 counts that element's sites, in the structure's order.", "The formation energy is relative to fcc Ag, bcc V, trigonal Se and orthorhombic S₈."], "caution": "Some of these results are doubtful; see the notes after them.", "values": {"formation_energy_eV_per_atom": -0.823, "energy_above_hull_meV_per_atom": 4, "cohesive_energy_eV_per_atom": 4.16, "band_gap_eV": 0.0, "states_at_fermi_level_per_eV_per_atom": 0.05, "unenhanced_sommerfeld_coefficient_mJ_per_K2_per_mol_of_atoms": 0.11, "density_g_per_cm3": 5.01, "volume_Å3_per_atom": 17.66, "magnetic_order": "antiferromagnetic", "kind_of_order_is_decided_in_this_method": true, "net_moment_μB_per_formula_unit": 0.0, "dimensions_of_bonding": 3, "is_polar": true, "nearest_neighbours_Å": {"V–S": 2.34, "Ag–S": 2.47, "Se–S": 2.5}, "neighbours": {"Ag": "2 S at 2.47 Å (164° apart), 2 Se at 2.90 and 3.28 Å and 3 Ag (1 at 3.18 and 2 at 3.26 Å) [AgS₂Se₂, with angles of 89, 97, 130 and 164°; 1 more Se at 3.55 Å]", "V1": "6 S (2 at 2.34 and 4 at 2.36 Å) and 6 V (2 at 3.18, 2 at 3.24 and 2 at 3.27 Å) [VS₆ trigonal prism]", "V2": "6 S (2 at 2.34 and 4 at 2.37 Å) and 6 V at 3.18 to 3.32 Å [VS₆ trigonal prism]", "Se": "2 S at 2.50 Å (179° apart) and 4 Ag (2 at 2.90 and 2 at 3.28 Å)", "S1": "3 V (1 at 2.34 and 2 at 2.37 Å) and 1 Se at 2.50 Å", "S2": "3 V (1 at 2.34, 1 at 2.36 and 1 at 2.37 Å) and 1 Ag at 2.47 Å"}, "lowest_mixture_of_other_formulas": [{"formula": "V5S8", "space_group": "C2/m", "share_of_atoms": 0.542, "formation_energy_eV_per_atom": -1.2, "structure_is_from": "the Materials Project"}, {"formula": "Ag3VS4", "space_group": "Pmn2_1", "share_of_atoms": 0.333, "formation_energy_eV_per_atom": -0.497, "structure_is_from": "our own calculations"}, {"formula": "AgSe2", "space_group": "Pnnm", "share_of_atoms": 0.125, "formation_energy_eV_per_atom": -0.088, "structure_is_by_analogy": true}], "energy_above_that_mixture_meV_per_atom": 4}, "structure": {"cell": {"a": 7.806, "b": 9.693, "c": 5.603}, "sites": [["Ag", "4d", 0, 0.164, 0], ["V", "2b", 0.5, 0, 0.103], ["V", "4e", 0.5, 0.1714, 0.6058], ["Se", "2a", 0, 0, 0.4332], ["S", "4c", 0.3205, 0, 0.4378], ["S", "8f", 0.3137, 0.166, 0.9388]], "relaxed_in": "r²SCAN", "before_relaxation": {"source": "a calculated one, made by putting other elements into a structure from the Materials Project or the Crystallography Open Database and relaxing it with the learned potential PET-OMat", "space_group": "P-62m", "cell": {"a": 5.545, "c": 7.884}, "sites": [["Ag", "2c", "1/3", "2/3", 0], ["V", "3g", 0.3366, 0, 0.5], ["Se", "1a", 0, 0, 0], ["S", "2e", 0, 0, 0.32], ["S", "4h", "1/3", "2/3", 0.315]]}}, "notes_on_the_results": {"notes": ["The states at the Fermi level are averaged over about 0.1 eV. Its bands overlap so little that this average may be what gives it most of them, so they and the Sommerfeld coefficient are only rough.", "The crystal's relaxation began in space group P-62m with 12 atoms in the primitive cell, and didn't keep that symmetry.", "Through its 6 S, each V shares edges with 6 V. That count leaves out Ag and Se.", "Another structure of this formula, one built by analogy with a form of Ag₂V₃TeS₆, in space group P-62m, is level with the crystal, and has nearly the same volume.", "DFT often gives a metal weak moments that the real one lacks, so this one's may not be real.", "Against the structure on which the magnetic orders were first compared, the lowest one's relaxation strains the crystal by up to 1.5% and shifts atoms by up to 0.29 Å.", "Any gap is under 0.05 eV, as the valence and conduction bands touch or nearly do.", "Its bands, in r²SCAN, touch or overlap only slightly, and that functional can close a real gap."]}, "run_times": {"relaxation_and_ground_state": ["r²SCAN single point, 6 runs (12 atoms): from 14 s (245 k-points, light settings) to 36 s (245 k-points, spin-polarised, light settings) on 4 vCPUs (AMD EPYC), summing to 2.2 min.", "r²SCAN single point, 7 runs: from 13 s (24 atoms, 120 k-points, light settings) to 68 s (24 atoms, 210 k-points, spin-polarised) on 16 vCPUs (AMD EPYC), summing to 4.7 min.", "r²SCAN relaxation, 6 runs (spin-polarised): from 18 s (12 atoms, 245 k-points, 5 steps) to 2.7 min (24 atoms, 90 k-points, 12 steps) on 16 vCPUs (AMD EPYC), summing to 6.3 min.", "r²SCAN single point, 2 runs (spin-polarised, light settings): 38 s (12 atoms, 245 k-points) and 5.4 min (24 atoms, 120 k-points) on 16 vCPUs (AMD EPYC).", "r²SCAN single point (12 atoms, 48 k-points, spin-polarised): 61 s on 4 vCPUs (AMD EPYC).", "r²SCAN single point with band energies, 2 runs (24 atoms, 210 k-points, spin-polarised): 89 s (bands at 18 k-points) and 2.5 min (bands at 118 k-points) on 16 vCPUs (AMD EPYC).", "Together these used 5.8 vCPU-hours."]}}